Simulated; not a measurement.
{"series": "added Cl, on W(110), with half a layer of O in threefold hollows (2×1)", "what_changes": "the coverage", "about": "These values are gathered from the members' own records, and the series may have further members that aren't given here. A pair of members is compared in the methods that have both. The methods disagree on it if two put it in opposite orders, each by more than any stated margin, and it's otherwise too close to tell if one is within that margin. Signs are counted likewise. A percentage is null where the mean size is within the margin. Agreement between methods doesn't show that they're right.", "quantities": [{"quantity": "the mean energy of 1/2 Cl₂(g) → Cl(surface), in eV", "methods_and_checks": ["r²SCAN+rVV10, on the lowest structures that a search on learned potentials and DFT's relaxations found. A mean or a change counts from the starting surface. RPBE and rev-vdW-DF2 are single points on the r²SCAN+rVV10 structures and lattice, and of those only rev-vdW-DF2 has dispersion. The cell keeps the untreated lattice, so a modified layer can be strained. Energies have no zero-point, thermal or spin–orbit terms, and none is a barrier. Against measurements, r²SCAN+rVV10 overbound atoms on metals by a mean 12% of their bonds (28% for halogens), where RPBE erred by 5%, and its shifts of levels were off by 38%. Both missed our marks."], "members": [{"member": "3.5 per nm², or 1/4 for each (1×1) cell of the unreconstructed face", "note": "The added atoms lie on the surface, and break none of its back bonds.", "r²SCAN+rVV10": -2.65, "RPBE": -1.81, "rev-vdW-DF2": -2.37}, {"member": "7.1 per nm², or 1/2 for each (1×1) cell of the unreconstructed face", "note": "Back bonds broken in the cell: 8. Added atoms that lie beneath a neighbour: 0. The starting surface's adsorbed O counts among its own atoms, so an O's hop to another site also breaks back bonds. New bonds among the surface's own atoms: 8 W–O.", "r²SCAN+rVV10": -2.19, "RPBE": -1.29, "rev-vdW-DF2": -1.94}, {"member": "10.6 per nm², or 3/4 for each (1×1) cell of the unreconstructed face", "note": "Back bonds broken in the cell: 9. Added atoms that lie beneath a neighbour: 0. The starting surface's adsorbed O counts among its own atoms, so an O's hop to another site also breaks back bonds. Atoms other than H, N, O, S and halogens that lie over 1.2 Å from the starting places that they best match: 1 W (up to 6.4 Å; 1 lifted by over 1.5 Å, and at most 4.1). New bonds among the surface's own atoms: 3 W–O.", "r²SCAN+rVV10": -1.76, "RPBE": -1.09, "rev-vdW-DF2": -1.57}, {"member": "14.2 per nm², or 1 for each (1×1) cell of the unreconstructed face", "note": "Back bonds broken in the cell: 19. Added atoms that lie beneath a neighbour: 4. The starting surface's adsorbed O counts among its own atoms, so an O's hop to another site also breaks back bonds. Atoms other than H, N, O, S and halogens that lie over 1.2 Å from the starting places that they best match: 3 W (up to 5.9 Å; 3 lifted by over 1.5 Å, and at most 5.5). New bonds among the surface's own atoms: 7 W–O.", "r²SCAN+rVV10": -1.58, "RPBE": -1.01, "rev-vdW-DF2": -1.41}], "agreement": {"margin": 0.03, "all methods": {"on_each_member's_sign": {"agree": 4, "disagree": 0}, "on_each_pair's_order": {"agree": 6, "disagree": 0}}, "RPBE against r²SCAN+rVV10": {"on_each_member's_sign": {"agree": 4, "disagree": 0}, "on_each_pair's_order": {"agree": 6, "disagree": 0}, "mean_difference": 0.745, "mean_absolute_difference_as_percent_of_the_mean_size": 36.4, "mean_absolute_difference_in_changes_between_members_as_percent_of_their_mean_size": 31.9}, "rev-vdW-DF2 against r²SCAN+rVV10": {"on_each_member's_sign": {"agree": 4, "disagree": 0}, "on_each_pair's_order": {"agree": 6, "disagree": 0}, "mean_difference": 0.222, "mean_absolute_difference_as_percent_of_the_mean_size": 10.9, "mean_absolute_difference_in_changes_between_members_as_percent_of_their_mean_size": 10.7}}}, {"quantity": "the change of the work function, in eV", "methods_and_checks": [{"for": ["3.5 per nm², or 1/4 for each (1×1) cell of the unreconstructed face"], "about": "r²SCAN+rVV10, on the lowest structures that a search on learned potentials and DFT's relaxations found. A mean or a change counts from the starting surface. RPBE and rev-vdW-DF2 are single points on the r²SCAN+rVV10 structures and lattice, and of those only rev-vdW-DF2 has dispersion. The cell keeps the untreated lattice, so a modified layer can be strained. Energies have no zero-point, thermal or spin–orbit terms, and none is a barrier. Against measurements, r²SCAN+rVV10 overbound atoms on metals by a mean 12% of their bonds (28% for halogens), where RPBE erred by 5%, and its shifts of levels were off by 38%. Both missed our marks."}, {"for": ["7.1 per nm², or 1/2 for each (1×1) cell of the unreconstructed face", "10.6 per nm², or 3/4 for each (1×1) cell of the unreconstructed face", "14.2 per nm², or 1 for each (1×1) cell of the unreconstructed face"], "about": "r²SCAN+rVV10, on the lowest structures that a search on learned potentials and DFT's relaxations found. A mean or a change counts from the starting surface. RPBE and rev-vdW-DF2 are single points on the r²SCAN+rVV10 structures and lattice, and of those only rev-vdW-DF2 has dispersion. The cell keeps the untreated lattice, so a modified layer can be strained. Energies have no zero-point, thermal or spin–orbit terms, and none is a barrier. Against measurements, r²SCAN+rVV10 overbound atoms on metals by a mean 12% of their bonds (28% for halogens), where RPBE erred by 5%, and its shifts of levels were off by 38%. Both missed our marks. A rebuilt layer's shift of levels depends on the structure that its search ended in, which all the methods share. In 76 such layers a second search moved it by a mean 22% (0.24 eV) in r²SCAN+rVV10, and by up to 2 eV, with a change of sign. It moved 78 plain overlayers' shifts by a mean 4%, and seven of those by 0.05 to 0.5 eV."}], "members": [{"member": "3.5 per nm², or 1/4 for each (1×1) cell of the unreconstructed face", "r²SCAN+rVV10": -0.08, "RPBE": -0.07, "rev-vdW-DF2": -0.12}, {"member": "7.1 per nm², or 1/2 for each (1×1) cell of the unreconstructed face", "r²SCAN+rVV10": -0.31, "RPBE": -0.32, "rev-vdW-DF2": -0.37}, {"member": "10.6 per nm², or 3/4 for each (1×1) cell of the unreconstructed face", "r²SCAN+rVV10": 1.06, "RPBE": 1.09, "rev-vdW-DF2": 0.96}, {"member": "14.2 per nm², or 1 for each (1×1) cell of the unreconstructed face", "r²SCAN+rVV10": 0.63, "RPBE": 0.6, "rev-vdW-DF2": 0.39}], "agreement": {"margin": 0.03, "all methods": {"on_each_member's_sign": {"agree": 4, "disagree": 0}, "on_each_pair's_order": {"agree": 6, "disagree": 0}}, "RPBE against r²SCAN+rVV10": {"on_each_member's_sign": {"agree": 4, "disagree": 0}, "on_each_pair's_order": {"agree": 6, "disagree": 0}, "mean_difference": 0.0, "mean_absolute_difference_as_percent_of_the_mean_size": 3.8, "mean_absolute_difference_in_changes_between_members_as_percent_of_their_mean_size": 4.1}, "rev-vdW-DF2 against r²SCAN+rVV10": {"on_each_member's_sign": {"agree": 4, "disagree": 0}, "on_each_pair's_order": {"agree": 6, "disagree": 0}, "mean_difference": -0.11, "mean_absolute_difference_as_percent_of_the_mean_size": 21.2, "mean_absolute_difference_in_changes_between_members_as_percent_of_their_mean_size": 13.3}}}, {"quantity": "the energy to take off W(g), in eV", "methods_and_checks": ["r²SCAN+rVV10. Each value is one local removal from the lowest structure that a search found, with ligands from within 5 Å. What stays behind was only relaxed, so a value is an upper bound, and can jump by several eV between members with the atom that was within reach and how well its hole heals. All the methods share those structures, so their agreement doesn't make such a jump a trend in etching. None has been checked against a measurement. RPBE and rev-vdW-DF2 are single points on the r²SCAN+rVV10 structures and lattice, and of those only rev-vdW-DF2 has dispersion. The cell keeps the untreated lattice, so a modified layer can be strained. Energies have no zero-point, thermal or spin–orbit terms, and none is a barrier."], "members": [{"member": "3.5 per nm², or 1/4 for each (1×1) cell of the unreconstructed face", "note": "Bonds cut: 6 W–W, 1 W–O and 1 W–Cl.", "r²SCAN+rVV10": 9.69, "RPBE": 8.51, "rev-vdW-DF2": 9.92}, {"member": "7.1 per nm², or 1/2 for each (1×1) cell of the unreconstructed face", "note": "Bonds cut: 6 W–W, 1 W–O and 2 W–Cl.", "r²SCAN+rVV10": 9.31, "RPBE": 8.16, "rev-vdW-DF2": 9.58}], "agreement": {"margin": 0.03, "all methods": {"on_each_member's_sign": {"agree": 2, "disagree": 0}, "on_each_pair's_order": {"agree": 1, "disagree": 0}}, "RPBE against r²SCAN+rVV10": {"on_each_member's_sign": {"agree": 2, "disagree": 0}, "on_each_pair's_order": {"agree": 1, "disagree": 0}, "mean_difference": -1.17, "mean_absolute_difference_as_percent_of_the_mean_size": 12.3, "mean_absolute_difference_in_changes_between_members_as_percent_of_their_mean_size": 7.9}, "rev-vdW-DF2 against r²SCAN+rVV10": {"on_each_member's_sign": {"agree": 2, "disagree": 0}, "on_each_pair's_order": {"agree": 1, "disagree": 0}, "mean_difference": 0.25, "mean_absolute_difference_as_percent_of_the_mean_size": 2.6, "mean_absolute_difference_in_changes_between_members_as_percent_of_their_mean_size": 10.5}}}, {"quantity": "the energy to take off WO₂Cl₂(g), in eV", "methods_and_checks": ["r²SCAN+rVV10. Each value is one local removal from the lowest structure that a search found, with ligands from within 5 Å. What stays behind was only relaxed, so a value is an upper bound, and can jump by several eV between members with the atom that was within reach and how well its hole heals. All the methods share those structures, so their agreement doesn't make such a jump a trend in etching. None has been checked against a measurement. RPBE and rev-vdW-DF2 are single points on the r²SCAN+rVV10 structures and lattice, and of those only rev-vdW-DF2 has dispersion. The cell keeps the untreated lattice, so a modified layer can be strained. Energies have no zero-point, thermal or spin–orbit terms, and none is a barrier."], "members": [{"member": "3.5 per nm², or 1/4 for each (1×1) cell of the unreconstructed face", "note": "Bonds cut: 6 W–W, 5 W–O and 5 W–Cl. It had 2 of its 4 ligands, and took 2 from other atoms.", "r²SCAN+rVV10": 8.69, "RPBE": 5.09, "rev-vdW-DF2": 7.63}, {"member": "7.1 per nm², or 1/2 for each (1×1) cell of the unreconstructed face", "note": "Bonds cut: 6 W–W, 4 W–O and 5 W–Cl. It had 3 of its 4 ligands, and took 1 from other atoms.", "r²SCAN+rVV10": 4.35, "RPBE": 0.41, "rev-vdW-DF2": 3.53}, {"member": "10.6 per nm², or 3/4 for each (1×1) cell of the unreconstructed face", "note": "Bonds cut: 4 W–O and 3 W–Cl. It had 3 of its 4 ligands, and took 1 from other atoms.", "r²SCAN+rVV10": 2.07, "RPBE": 1.15, "rev-vdW-DF2": 1.85}, {"member": "14.2 per nm², or 1 for each (1×1) cell of the unreconstructed face", "note": "Bonds cut: 2 W–Cl and 4 W–O. It had 4 of its 4 ligands already.", "r²SCAN+rVV10": 1.79, "RPBE": -0.7, "rev-vdW-DF2": 1.26}], "agreement": {"margin": 0.03, "all methods": {"on_each_member's_sign": {"agree": 3, "disagree": 1}, "on_each_pair's_order": {"agree": 5, "disagree": 1}}, "RPBE against r²SCAN+rVV10": {"on_each_member's_sign": {"agree": 3, "disagree": 1}, "on_each_pair's_order": {"agree": 5, "disagree": 1}, "mean_difference": -2.74, "mean_absolute_difference_as_percent_of_the_mean_size": 64.8, "mean_absolute_difference_in_changes_between_members_as_percent_of_their_mean_size": 44.3}, "rev-vdW-DF2 against r²SCAN+rVV10": {"on_each_member's_sign": {"agree": 4, "disagree": 0}, "on_each_pair's_order": {"agree": 6, "disagree": 0}, "mean_difference": -0.657, "mean_absolute_difference_as_percent_of_the_mean_size": 15.6, "mean_absolute_difference_in_changes_between_members_as_percent_of_their_mean_size": 12.2}}}, {"quantity": "the energy to take off WOCl₄(g), in eV"}]}